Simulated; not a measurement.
{"material": "R-3m PdCoO₂(01-15) on P-42₁c Pd₄S(110)", "family": "joints between two conductors", "design": {"substrate": "Pd4S", "film": "PdCoO2", "fit": 1}, "method": "One abrupt interface between two stoichiometric slabs in vacuum, at 0 K, with the film strained to the substrate. Indices are on the axes of each space group's standard setting. Each crystal was relaxed beforehand in r²SCAN+rVV10 in VASP. The learned potential PET-MAD ranked its faces and endings, and with D3 chose the arrangement, and but for magnetic metals and some other magnets set the film's thinning and inner displacements and each slab's far face, which DFT holds as they are. r²SCAN+rVV10 in our DFT code (PAW, 480 eV, dipole correction) relaxed up to 6 Å on each side of the interface, and the same atoms of each slab alone, for up to three pairs of endings. The values are those of the pair with the highest work of separation less the cost of its two cuts, which is the potential's less what the bare slabs gain in DFT.", "check_against_measurements": {"summary": "The works were compared with published values for 30 pairs. The 6 pairs of solid elements, whose values rest on estimated surface energies, were 0.27 J/m² off (root mean square), but the 24 of a metal on a carbide, nitride or boride, mostly measured as liquid drops and then raised by 28% (the median by which the solid metals' calculated surface energies exceed their liquids' measured surface tensions), were 1.3 J/m² too high on average, and their differences hardly beat predicting none (1.15 against 1.26 J/m²). The work functions of 41 faces, nearly all of elements, were 0.31 eV off, and 0.11 eV too low on average. Works between other compounds, and the distance, are unchecked. About a fifth of the library was added after this comparison: most of its magnets, ordered alloys and semimetals, every crystal of over 24 atoms, and those with Pr, Nd or a noble gas.", "properties": {"work of separation": {"bar": "missed, with an error in a change of 1.18 J/m², against a bar of 0.45 and 1.44 for predicting no change", "least_change_taken_as_resolved": "1.45 J/m²"}, "contact potential": {"bar": "missed, with an error in a change of 0.41 eV, against a bar of 0.30 and 0.82 for predicting no change", "least_change_taken_as_resolved": "0.45 eV"}}}, "warnings": ["Nothing tests how far the two crystals would react in time, or whether this interface could be grown. Other faces, endings or oxygen contents can give very different values."], "caution": "Some of these results are doubtful; see the notes after them.", "substrate": {"formula": "Pd4S", "space_group": "P-42_1c", "lattice_lengths_A": [5.136, 5.136, 5.599], "face": "(110)", "cells_in_the_ending": 1, "outer_planes_before_relaxing": "Pd₂, Pd₂ at 0.6 Å, Pd₂ at 1.7 Å, S₂ at 2.1 Å", "on_the_relaxed_bare_face": "each element's outermost atom lies at a depth of 0.0 Å for Pd and 1.8 Å for S", "bare_work_function_eV": 4.79}, "film": {"formula": "PdCoO2", "space_group": "R-3m", "lattice_lengths_A": [2.817, 2.817, 17.74], "face": "(01-15)", "cells_in_the_ending": 1, "outer_planes_before_relaxing": "Pd, CoO₂ at 1.0 Å, Pd at 2.0 Å, CoO₂ at 3.0 Å", "on_the_relaxed_bare_face": "each element's outermost atom lies at a depth of 0.0 Å for Pd, 0.7 Å for O and 0.9 Å for Co", "note": "The lattice lengths are the unstrained crystal's, and the bare levels the strained film's.", "bare_work_function_eV": 4.35}, "fit": "4 cells of PdCoO₂(01-15) on 2 of Pd₄S(110), with [2-1-10] along [001], in 81.3 Å² and 176 atoms; the film is strained by +1.2% and −0.6% in the plane and −0.5% along its normal", "values": {"work_of_separation_J_per_m2": 2.98, "shortest_distance_across_A": 2.06, "contact_potential_eV": -0.44}, "standard_errors": {}, "definitions": {"work_of_separation_J_per_m2": "The energy to part the interface into two relaxed slabs, with the film still strained.", "shortest_distance_across_A": "The shortest distance between an atom of the substrate and one of the film.", "contact_potential_eV": "The film's work function less the substrate's, on the bare faces that join."}, "search": ["the learned potential PET-MAD, with D3's dispersion, relaxed 32 placings of 4 pairs of endings, and has a work of separation of 3.01 J/m² for this one", "Pd₄S ends, before relaxing and in one cell of its face, in Pd₂, Pd₂ at 0.6 Å, Pd₂ at 1.7 Å, S₂ at 2.1 Å", "PdCoO₂ ends, before relaxing and in one cell of its face, in Pd, CoO₂ at 1.0 Å, Pd at 2.0 Å, CoO₂ at 3.0 Å"], "other_endings": ["in the same DFT with PdCoO₂ ending in CoO₂, Pd at 1.1 Å, CoO₂ at 2.1 Å, which ranks 0.68 J/m² behind: contact potential +0.98 eV and work of separation 2.30 J/m², with a bare work function of 5.77 eV for PdCoO₂ and O–Pd nearest across (its joined cell's furthest atom, of Pd, moved 0.97 Å)", "in the same DFT with Pd₄S ending in Pd₂, S₂ at 0.4 Å, Pd₂ at 0.9 Å, Pd₂ at 1.9 Å, which ranks 0.73 J/m² behind: contact potential −0.72 eV and work of separation 2.25 J/m², with a bare work function of 5.07 eV for Pd₄S and Pd–S nearest across (its joined cell's furthest atom, of Pd, moved 0.78 Å; less sure, for the start of a reaction or of mixing)"], "bonding": "shortest distance across 2.06 Å (O–Pd, the film's atom first); contacts within 1.17 times their covalent radii and 0.7 Å of both atoms' shortest: O–Pd 3.7 per nm² at 2.06–2.08 Å, Co–Pd 6.1 per nm² at 2.39–2.92 Å, Pd–Pd 16.0 per nm² at 2.66–3.14 Å", "structure": {"cell_A": [[5.599, 0.0, 0.0], [0.0, 14.526, 0.0], [0.0, 0.0, 38.4]], "symbols": "Pd Pd S S Pd Pd Pd Pd Pd Pd Pd Pd S S Pd Pd Pd Pd Pd Pd Pd Pd S S Pd Pd Pd Pd Pd Pd Pd Pd S S Pd Pd Pd Pd Pd Pd Pd Pd S S Pd Pd Pd Pd Pd Pd Pd Pd S S Pd Pd Pd Pd Pd Pd Pd Pd S S Pd Pd Pd Pd Pd Pd Pd Pd S S Pd Pd Pd Pd Pd Pd O Co O Pd O Co O Pd O Co O Pd O Co O Pd O Co O Pd O Co O Pd O Co O Pd O Co O Pd O Co O Pd O Co O Pd O Co O Pd O Co O Pd O Co O Pd O Co O Pd O Co O Pd O Co O Pd O Co O Pd O Co O Pd O Co O Pd O Co O Pd O Co O Pd O Co O Pd O Co O Pd O Co O Pd", "substrate_atoms": 80, "positions_from_the_learned_potential_A": [[1.88, 1.46, 6.52], [4.67, 2.16, 6.52], [0.03, 0.01, 6.84], [2.82, 3.62, 6.85], [1.82, 5.73, 7.14], [4.62, 5.18, 7.13], [3.7, 0.37, 8.35], [0.9, 3.26, 8.34], [3.71, 3.24, 8.97], [0.9, 0.4, 8.97], [1.94, 5.16, 10.02], [4.74, 5.73, 10.02], [5.6, 3.62, 10.46], [2.79, 0.01, 10.46], [1.91, 2.13, 10.89], [4.71, 1.5, 10.89], [3.68, 4.07, 11.96], [0.88, 6.83, 11.96], [3.68, 6.83, 12.58], [0.88, 4.07, 12.58], [1.92, 1.51, 13.65], [4.72, 2.12, 13.65], [0.0, 0.0, 14.09], [2.8, 3.63, 14.09], [1.92, 5.75, 14.52], [4.72, 5.14, 14.52], [3.79, 0.31, 15.62], [0.98, 3.33, 15.69], [3.76, 3.06, 16.21], [1.01, 0.56, 16.17], [2.41, 5.26, 17.19], [5.2, 5.64, 17.26], [5.53, 3.45, 17.76], [2.75, 0.16, 17.7], [1.9, 2.19, 18.28], [4.76, 1.26, 18.15], [3.82, 3.9, 19.24], [1.0, 7.08, 19.32], [3.75, 6.62, 19.71], [1.06, 4.44, 19.51], [1.88, 8.73, 6.52], [4.67, 9.43, 6.52], [0.03, 7.28, 6.84], [2.82, 10.88, 6.85], [1.82, 12.99, 7.14], [4.62, 12.44, 7.13], [3.7, 7.63, 8.35], [0.9, 10.53, 8.34], [3.71, 10.5, 8.97], [0.9, 7.66, 8.97], [1.94, 12.42, 10.02], [4.74, 13.0, 10.02], [5.6, 10.88, 10.46], [2.79, 7.28, 10.46], [1.91, 9.4, 10.89], [4.71, 8.76, 10.89], [3.68, 11.33, 11.96], [0.88, 14.09, 11.96], [3.68, 14.09, 12.58], [0.88, 11.33, 12.58], [1.92, 8.77, 13.65], [4.72, 9.39, 13.65], [0.0, 7.26, 14.09], [2.8, 10.89, 14.09], [1.92, 13.02, 14.52], [4.72, 12.4, 14.52], [3.76, 7.55, 15.68], [0.96, 10.59, 15.64], [3.73, 10.33, 16.16], [0.95, 7.8, 16.18], [2.46, 12.54, 17.13], [5.24, 12.98, 17.24], [5.48, 10.75, 17.67], [2.76, 7.38, 17.81], [1.9, 9.5, 18.17], [4.68, 8.68, 18.19], [3.86, 11.33, 19.28], [5.32, 13.91, 19.87], [2.59, 13.92, 19.79], [1.12, 11.71, 19.39], [3.99, 3.45, 31.88], [5.39, 4.62, 31.66], [5.39, 13.13, 31.65], [3.99, 1.86, 30.73], [5.39, 4.89, 29.86], [5.39, 13.4, 29.8], [3.99, 0.14, 29.68], [5.39, 3.22, 28.75], [5.39, 13.58, 27.89], [3.99, 0.3, 27.78], [5.39, 1.56, 27.65], [3.99, 4.66, 26.78], [3.99, 0.48, 25.9], [5.39, 1.74, 25.78], [3.99, 3.0, 25.66], [3.99, 13.34, 24.8], [5.39, 1.92, 23.9], [3.98, 3.17, 23.77], [5.39, 4.43, 23.65], [5.37, 0.23, 22.83], [3.99, 3.34, 21.89], [5.4, 4.6, 21.77], [4.01, 5.83, 21.62], [3.88, 1.58, 20.79], [5.39, 10.71, 31.88], [1.19, 11.88, 31.66], [1.19, 5.86, 31.65], [5.39, 9.13, 30.73], [1.19, 12.15, 29.86], [1.19, 6.14, 29.8], [5.39, 7.4, 29.68], [1.19, 10.49, 28.75], [1.19, 6.31, 27.89], [5.39, 7.56, 27.78], [1.19, 8.83, 27.65], [5.39, 11.92, 26.78], [5.39, 7.73, 25.89], [1.19, 8.99, 25.78], [5.39, 10.25, 25.67], [5.39, 6.09, 24.77], [1.19, 9.15, 23.88], [5.39, 10.42, 23.8], [1.19, 11.67, 23.72], [1.21, 7.48, 22.72], [5.39, 10.62, 21.94], [1.18, 11.87, 21.83], [5.39, 13.08, 21.75], [5.49, 8.96, 20.76], [1.19, 3.45, 31.88], [2.59, 4.62, 31.66], [2.59, 13.13, 31.65], [1.19, 1.86, 30.73], [2.59, 4.89, 29.86], [2.59, 13.4, 29.8], [1.19, 0.14, 29.68], [2.59, 3.22, 28.75], [2.59, 13.58, 27.89], [1.19, 0.3, 27.78], [2.59, 1.56, 27.65], [1.19, 4.66, 26.78], [1.19, 0.48, 25.9], [2.59, 1.74, 25.78], [1.19, 3.0, 25.66], [1.19, 13.34, 24.81], [2.59, 1.92, 23.9], [1.19, 3.17, 23.77], [2.59, 4.43, 23.64], [2.57, 0.23, 22.82], [1.2, 3.33, 21.9], [2.6, 4.6, 21.74], [1.19, 5.82, 21.58], [1.05, 1.55, 20.79], [2.59, 10.71, 31.88], [3.99, 11.88, 31.66], [3.99, 5.86, 31.65], [2.59, 9.13, 30.73], [3.99, 12.15, 29.86], [3.99, 6.14, 29.8], [2.59, 7.4, 29.68], [3.99, 10.49, 28.75], [3.99, 6.31, 27.89], [2.59, 7.56, 27.78], [3.99, 8.83, 27.65], [2.59, 11.92, 26.78], [2.59, 7.73, 25.89], [3.99, 8.99, 25.78], [2.59, 10.25, 25.67], [2.59, 6.08, 24.76], [3.99, 9.15, 23.89], [2.59, 10.41, 23.79], [3.99, 11.68, 23.69], [4.01, 7.49, 22.76], [2.59, 10.62, 21.91], [3.98, 11.87, 21.8], [2.58, 13.1, 21.69], [2.71, 8.89, 20.75]], "relaxed_positions_A": [[1.88, 1.46, 6.52], [4.67, 2.16, 6.52], [0.03, 0.01, 6.84], [2.82, 3.62, 6.85], [1.82, 5.73, 7.14], [4.62, 5.18, 7.13], [3.7, 0.37, 8.35], [0.9, 3.26, 8.34], [3.71, 3.24, 8.97], [0.9, 0.4, 8.97], [1.94, 5.16, 10.02], [4.74, 5.73, 10.02], [5.6, 3.62, 10.46], [2.79, 0.01, 10.46], [1.91, 2.13, 10.89], [4.71, 1.5, 10.89], [3.68, 4.07, 11.96], [0.88, 6.83, 11.96], [3.68, 6.83, 12.58], [0.88, 4.07, 12.58], [1.92, 1.51, 13.65], [4.72, 2.12, 13.65], [0.0, 0.0, 14.09], [2.8, 3.63, 14.09], [1.92, 5.75, 14.52], [4.72, 5.14, 14.52], [3.71, 0.39, 15.54], [0.93, 3.26, 15.65], [3.73, 3.11, 16.22], [0.94, 0.47, 16.2], [2.27, 5.24, 17.22], [5.08, 5.66, 17.31], [5.54, 3.46, 17.75], [2.8, 0.02, 17.67], [1.88, 2.1, 18.23], [4.73, 1.29, 18.15], [3.77, 3.88, 19.21], [1.01, 7.04, 19.36], [3.77, 6.64, 19.73], [1.02, 4.37, 19.56], [1.88, 8.73, 6.52], [4.67, 9.43, 6.52], [0.03, 7.28, 6.84], [2.82, 10.88, 6.85], [1.82, 12.99, 7.14], [4.62, 12.44, 7.13], [3.7, 7.63, 8.35], [0.9, 10.53, 8.34], [3.71, 10.5, 8.97], [0.9, 7.66, 8.97], [1.94, 12.42, 10.02], [4.74, 13.0, 10.02], [5.6, 10.88, 10.46], [2.79, 7.28, 10.46], [1.91, 9.4, 10.89], [4.71, 8.76, 10.89], [3.68, 11.33, 11.96], [0.88, 14.09, 11.96], [3.68, 14.09, 12.58], [0.88, 11.33, 12.58], [1.92, 8.77, 13.65], [4.72, 9.39, 13.65], [0.0, 7.26, 14.09], [2.8, 10.89, 14.09], [1.92, 13.02, 14.52], [4.72, 12.4, 14.52], [3.73, 7.62, 15.65], [0.89, 10.47, 15.56], [3.7, 10.43, 16.19], [0.93, 7.74, 16.19], [1.98, 12.46, 17.21], [4.78, 13.03, 17.32], [5.52, 10.85, 17.6], [2.81, 7.35, 17.79], [1.92, 9.45, 18.11], [4.72, 8.73, 18.15], [3.82, 11.28, 19.34], [5.36, 13.88, 19.86], [2.59, 13.86, 19.79], [1.07, 11.51, 19.56], [3.98, 3.5, 31.91], [5.38, 4.67, 31.7], [5.38, 13.18, 31.68], [3.98, 1.92, 30.77], [5.38, 4.94, 29.89], [5.38, 13.45, 29.83], [3.98, 0.19, 29.71], [5.38, 3.27, 28.79], [5.38, 13.63, 27.93], [3.98, 0.35, 27.82], [5.38, 1.61, 27.69], [3.98, 4.71, 26.81], [3.98, 0.53, 25.93], [5.38, 1.79, 25.81], [3.98, 3.06, 25.69], [3.98, 13.39, 24.84], [5.38, 1.96, 23.93], [3.98, 3.22, 23.79], [5.38, 4.48, 23.68], [5.37, 0.25, 22.88], [3.98, 3.37, 21.91], [5.39, 4.64, 21.79], [4.0, 5.88, 21.65], [3.91, 1.57, 20.81], [5.38, 10.76, 31.91], [1.18, 11.93, 31.7], [1.18, 5.92, 31.68], [5.38, 9.18, 30.77], [1.18, 12.2, 29.89], [1.18, 6.19, 29.83], [5.38, 7.45, 29.71], [1.18, 10.54, 28.79], [1.18, 6.36, 27.93], [5.38, 7.61, 27.82], [1.18, 8.88, 27.69], [5.38, 11.97, 26.81], [5.39, 7.77, 25.92], [1.19, 9.03, 25.81], [5.38, 10.29, 25.72], [5.38, 6.13, 24.79], [1.19, 9.18, 23.92], [5.39, 10.46, 23.85], [1.19, 11.71, 23.79], [1.19, 7.51, 22.75], [5.38, 10.65, 22.0], [1.18, 11.91, 21.91], [5.39, 13.13, 21.78], [5.5, 9.02, 20.75], [1.18, 3.5, 31.91], [2.58, 4.67, 31.7], [2.58, 13.18, 31.68], [1.18, 1.92, 30.77], [2.58, 4.94, 29.89], [2.58, 13.45, 29.83], [1.18, 0.19, 29.71], [2.58, 3.27, 28.79], [2.58, 13.63, 27.93], [1.18, 0.35, 27.82], [2.58, 1.61, 27.69], [1.18, 4.71, 26.81], [1.18, 0.53, 25.93], [2.58, 1.79, 25.81], [1.18, 3.06, 25.69], [1.19, 13.39, 24.85], [2.58, 1.96, 23.92], [1.18, 3.22, 23.8], [2.58, 4.48, 23.67], [2.57, 0.26, 22.86], [1.19, 3.36, 21.92], [2.59, 4.64, 21.77], [1.18, 5.87, 21.59], [1.09, 1.55, 20.81], [2.58, 10.76, 31.91], [3.98, 11.93, 31.7], [3.98, 5.92, 31.68], [2.58, 9.18, 30.77], [3.98, 12.2, 29.89], [3.98, 6.19, 29.83], [2.58, 7.45, 29.71], [3.98, 10.54, 28.79], [3.98, 6.36, 27.93], [2.58, 7.61, 27.82], [3.98, 8.88, 27.69], [2.58, 11.97, 26.81], [2.58, 7.77, 25.92], [3.99, 9.03, 25.81], [2.59, 10.29, 25.72], [2.58, 6.13, 24.79], [3.99, 9.19, 23.92], [2.59, 10.45, 23.84], [3.98, 11.72, 23.75], [4.0, 7.52, 22.79], [2.58, 10.65, 21.98], [3.98, 11.9, 21.85], [2.57, 13.14, 21.75], [2.69, 8.94, 20.77]], "largest_force_eV_per_A": 0.046}, "notes_on_the_results": {"warnings": ["The joined cell has rearranged, moving an atom of Pd in Pd₄S by 1.3 Å, and another search could end elsewhere."]}, "run_times": ["structure search with the learned potential PET-MAD and D3 (176 atoms): 383 s on 16 vCPUs (AMD EPYC).", "r²SCAN+rVV10 relaxation of a slab in our DFT code, 7 runs (80 to 176 atoms): 134 to 2,153 s each on 16 vCPUs (AMD EPYC, Intel Xeon).", "r²SCAN+rVV10 single point of a slab in our DFT code, 7 runs (80 to 176 atoms): 72 to 938 s each on 16 vCPUs (AMD EPYC, Intel Xeon)."]}